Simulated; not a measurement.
{"formula": "CaLu2O4", "space_group": "Pnma", "property": "point defect", "of": {"defect": "Zr on Lu's site", "site": ["Lu", "4c", 0.0769, 0.25, 0.8895]}, "method": {"name": "HSE06 supercell at one k-point, with the atoms held where r²SCAN left them after a search in PBEsol, and corrected for its size", "program": "VASP 6.6.1, with our DFT code for the band gap and the permittivities, and pydefect 0.10.1 for the correction", "known_error": "Twenty donors' levels were 0.13 eV from measured ones on average, but the eight deeper than 0.1 eV were 0.3 off and the worst 1.2."}, "notes": ["Charges from +1 to −1 were calculated, in a supercell of 84 atoms whose images lie 9.7 Å apart. There, at one mean-value k-point, away from Γ, VASP relaxed twelve defect structures with PBEsol, and then, with r²SCAN, the best at each charge that the defect held. A relaxation stops, often at its first step in the second functional, once it is predicted to gain under 4 meV more in the first or 8 meV in the second, and that gain is counted. One that runs out of steps may have up to 50 meV left. The size correction (after Kumagai and Oba) uses a static permittivity of 18 to 48 by axis. Of two sites it is on the one that is lowest at a charge of +1, by 0.27 eV in PBEsol. Its other charges were started only there, and on another site its levels may differ.", "Each charge's spin was chosen at a k-point that splits degenerate levels, and in PBEsol unless another came close there, so a higher one may be the true one. Only the nearest neighbours are listed, so longer bonds may be left out.", "The remaining notes are on the crystal's structure and ground state.", "The gap in r²SCAN is typically 20 to 30% too narrow, by our tests."], "caution": "Some of these results are doubtful; see the notes after them.", "values": {"host_band_gap_eV": 5.35, "stable_charges": null, "transition_levels": [{"charges": "+1/0", "above_valence_band_eV": null, "below_conduction_band_eV": null}, {"charges": "0/-1", "above_valence_band_eV": null, "below_conduction_band_eV": null}]}, "structure": {"cell": {"a": 9.692, "b": 3.285, "c": 11.549}, "sites": [["Ca", "4c", 0.2454, 0.25, 0.1489], ["Lu", "4c", 0.0769, 0.25, 0.8895], ["Lu", "4c", 0.0786, 0.25, 0.3876], ["O", "4c", 0.0781, 0.25, 0.5801], ["O", "4c", 0.2866, 0.25, 0.8185], ["O", "4c", 0.3685, 0.25, 0.5214], ["O", "4c", 0.491, 0.25, 0.2858]], "relaxed_in": "r²SCAN", "starting_structure": "a measured one from the Crystallography Open Database"}, "ground_state": {"method": "r²SCAN", "program": "our DFT code", "energy_above_hull_meV_per_atom": 32, "magnetic_order": "none"}, "notes_on_the_results": {"notes": ["VASP then ran HSE06 on three of the defect's structures and on the perfect cell, with the atoms held. Those are the states that were stable in r²SCAN or might become so, with any other spin that lay lowest in PBEsol but that neither of the two could hold, and the hybrid hasn't tested any other charge. The valence-band top is the perfect cell's highest level, moved by r²SCAN's step from its k-point to the true top, and the gap of 5.3 eV is HSE06's by our DFT code.", "As the Fermi level rises through the gap, the defect's charge seems to go from +1 to 0, then −1. (+1/0) isn't settled: at a charge of 0, the study in r²SCAN, with self-interaction taken out, traps its electron, and the hybrid binds it less than that study does, and by under 0.6 eV if at all, on a structure from that study. Whatever that state's energy, the charges +1 and −1 cross 5.19 eV above the valence-band top and 0.16 eV below the conduction-band bottom, so the donor level is at least that deep. (0/−1) isn't settled: at a charge of 0, the study in r²SCAN, with self-interaction taken out, traps its electron, and the hybrid binds it less than that study does, and by under 0.6 eV if at all, on a structure from that study. The charge of −1 may not be stable at all, since the state at a charge of 0 may lie lower.", "Counting from the valence-band top, the study from r²SCAN's energies, in the same gap, has (+1/0) at 4.73 eV. That study's energy at a charge of 0 isn't plain r²SCAN's, whose self-interaction tends to spread a carrier. The trapped electron's energy is taken from its orbital, as calculated in the same structure without that carrier.", "At a charge of +1, it has 6 O at 2.05 to 2.18 Å, where Lu had 6 O at 2.14 to 2.30 Å. At a charge of −1, it has 6 O at 2.13 to 2.29 Å, where Lu had 6 O at 2.14 to 2.30 Å.", "With self-interaction taken out, the study in r²SCAN traps an electron 0.62 eV from the conduction-band bottom, at a charge of 0. Methods can differ by half an eV or more on such a carrier, even on one structure.", "Where Zr has a partly filled d or f shell, its levels are less sure, since its structures and spins come from semilocal functionals, and a hybrid too can misplace such a shell. At a charge of −1 the extra electrons spread widely from each of the search's usual starting structures that settled in PBEsol, whose conduction band lies too low. So four distorted starting structures were relaxed again at a k-point where that band lies 0.70 eV higher. The lowest structure that kept those electrons localised was relaxed in r²SCAN at the usual k-point, and kept them there too.", "These further numbers aren't settled. A state at a charge of 0 isn't counted, since a carrier is bound less than in r²SCAN with its self-interaction taken out. If it is counted, then by HSE06's own states, at +1, 0 and −1, (+1/0) lies 0.16 eV below the conduction-band bottom, and (0/−1) lies 0.15 eV below the conduction-band bottom.", "No starting structure put a second electron into the first one's distortion, so a state with two may lie lower than any here, which would deepen its level or add one.", "HSE06 often makes so wide a gap too narrow, by a few tenths of an eV or, in the widest, by over 2 eV, so levels may lie further from one edge or both than is given, and one just inside the true gap may be missed."]}, "run_times": {"this_property": ["Our DFT code, r²SCAN single point (28 atoms, 24 k-points): 21 s on 4 vCPUs (Intel Xeon 6975P-C).", "Our DFT code, HSE06 single point (28 atoms, 12 k-points): 70 s on 16 vCPUs (Intel Xeon).", "Our DFT code, r²SCAN single point with band energies (28 atoms, 81 k-points, bands at 4 k-points): 30 s on 4 vCPUs (Intel Xeon 6975P-C).", "Our DFT code, r²SCAN DFPT Γ-point phonons, permittivity and Born charges with their ground state (28 atoms, 24 k-points, further k-points of its own for the field's response): 1.8 min on 16 vCPUs (AMD EPYC).", "pydefect, finite-size charge corrections, 20 runs: 2 to 6 s each on 4 vCPUs, summing to 55 s.", "Its runs, timed or not, include those on the perfect crystal, and the semilocal search for the defect's structures."]}}